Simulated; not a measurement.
{"material": "amorphous Zr₁O₁.₄₅N₀.₃₆ on Si", "family": "amorphous insulators on silicon, germanium and other cubic channels", "design": {"channel": "Si", "host": "Zr", "guest": null, "share": 0.4, "nitrogen": 0.2}, "what": "one periodic stack of amorphous Zr₁O₁.₄₅N₀.₃₆ and Si(001), with two interfaces", "formula": "Zr41N18O71Si88", "method": "A stack is periodic, with two abrupt interfaces on Si(001), and has no native oxide, interlayer, hydrogen or fixed charge. The insulator has just enough extra anions to take the electrons of the faces' cut bonds. The insulator was melted and quenched between the faces by the learned potential PET-MAD, with every mass set to 25 u, under restraints that keep the channel whole, its back bonds free of anions, the anions apart and the film unpolarised. Then r²SCAN relaxed it for up to about eight steps at one k-point, with the channel's inner planes held, and lined up the two sides by the potentials at their atoms. The insulator's edges are medians over 6 cells of the glass alone, which PET-MAD quenched and r²SCAN relaxed. They are from PBE0 with 1/ε∞ of exact exchange, in one snapshot of PET-MAD's zero-point and 300 K vibrations. The channel's edges are HSE06's at r²SCAN's lattice, with the valence edge raised as spin–orbit coupling raises r²SCAN's. The code is our DFT code, but for the channel's lattice and spin–orbit shift and the glass's ε∞, which are VASP's.", "check_against_measurements": {"summary": "This method failed its check, against internal photoemission from one group on 12 channels and photoemission from seven groups on silicon. Between channels, a change in the insulator's conduction edge over the channel's valence edge was 0.68 eV off (root mean square), where 0.5 was allowed and predicting no change gives 0.70. A change of insulator was 0.69 eV off for electrons, against 0.64, and 0.87 for holes, against 0.92. Without silica, both were about twice as far off as predicting no change. Against internal photoemission, the conduction edges of insulators other than silica lay 0.5 eV too low on silicon, on average, and 0.5 eV too high on germanium. Barriers for holes were 0.7 eV too high on average, and Al₂O₃'s and HfO₂'s on silicon 0.9 to 2.3 eV too high. Nine of the alloy channels weren't compared, SiGe among them. The channel's gap, which the barrier for electrons subtracts, is unchecked, as are the density, the permittivity and the bonds.", "properties": {}}, "caveats": ["The potential feels no long-range field, and it sets where the ions near the interface end up, and so the interface's dipole. Melting eight pairs again in r²SCAN moved their mean barriers by up to 0.7 eV, and the standard errors leave that out.", "A stack has a gap if r²SCAN gives it over 0.3 eV at its one k-point. The others are averaged in, and the mean is unsound if they are the majority.", "By our own rule, a cell is partly crystallised if its cations' strongest Bragg peak is over half a perfect crystal's. Glassy ones have 0.15 to 0.4 of it, and some lie between.", "The hybrid's gaps of these glasses can miss those of real films by about 2 eV either way. Silica's is 9.9 eV against a measured 8.9 (Afanas'ev and Stesmans, 2000)."], "why_null": "On silicon, melts by this potential put the conduction edges of Al₂O₃, AlN and ZrO₂ 0.9 to 1.7 eV below those from internal photoemission, so such melts' barriers are left null where the cations are mostly Al or mostly Zr.", "against_photoemission": "This very pair wasn't compared. In the check's ZrO₂ on Si, the insulator's conduction edge over the channel's valence edge is 0.57 eV below the median of 3 series of measurements (whose values span 1.0 eV), and the barrier for holes is 0.30 eV above the median of 3 series of measurements (whose values span 0.6 eV). Nitrogen moves the valence edge, and this design may miss by another amount.", "this_stack": {"electron_barrier_ev": null, "hole_barrier_ev": null, "r2scan_gap_at_one_k_point_ev": 0.486}, "mean_of_all_stacks": {"electron_barrier_ev": null, "hole_barrier_ev": null, "percent_with_a_gap": 100.0}, "partly_crystallised": false, "strongest_bragg_peak_of_the_cations": 0.246, "mean_atom_of_the_channel_faces": {"bonds_to_insulator_anions": 2.0, "bonds_to_insulator_cations": 0.0, "bonds_along_the_face": 0.0, "share_with_under_four_bonds": 0.0}, "largest_force_left_ev_angstrom": 0.156, "quench_ps": 13.8, "structure_from_learned_potential": {"lattice_angstrom": [[10.88, 0.0, 0.0], [0.0, 10.88, 0.0], [0.0, 0.0, 31.291]], "sites_fractional": [["Si", 0.989, 0.9846, 0.4362], ["Si", 0.2704, 0.2755, 0.4432], ["Si", 0.9926, 0.5303, 0.4446], ["Si", 0.2207, 0.7179, 0.4413], ["Si", 0.5074, 0.0259, 0.4362], ["Si", 0.7301, 0.2115, 0.437], ["Si", 0.483, 0.4732, 0.4363], ["Si", 0.7701, 0.796, 0.4311], ["Si", 0.1147, 0.3809, 0.4005], ["Si", 0.3696, 0.1362, 0.3933], ["Si", 0.1302, 0.8707, 0.3947], ["Si", 0.3695, 0.6189, 0.3954], ["Si", 0.6268, 0.3662, 0.3936], ["Si", 0.8776, 0.1214, 0.3916], ["Si", 0.6161, 0.8869, 0.3904], ["Si", 0.8712, 0.6335, 0.3924], ["Si", 0.0021, 0.2543, 0.3508], ["Si", 0.2508, 0.0009, 0.3501], ["Si", 0.0023, 0.7521, 0.3485], ["Si", 0.2435, 0.4964, 0.3508], ["Si", 0.4997, 0.2499, 0.3479], ["Si", 0.75, 0.0013, 0.3469], ["Si", 0.4957, 0.7473, 0.3501], ["Si", 0.7492, 0.4995, 0.3499], ["Si", 0.125, 0.125, 0.3042], ["Si", 0.375, 0.375, 0.3042], ["Si", 0.125, 0.625, 0.3042], ["Si", 0.375, 0.875, 0.3042], ["Si", 0.625, 0.125, 0.3042], ["Si", 0.875, 0.375, 0.3042], ["Si", 0.625, 0.625, 0.3042], ["Si", 0.875, 0.875, 0.3042], ["Si", 0.0, 0.0, 0.2608], ["Si", 0.25, 0.25, 0.2608], ["Si", 0.0, 0.5, 0.2608], ["Si", 0.25, 0.75, 0.2608], ["Si", 0.5, 0.0, 0.2608], ["Si", 0.75, 0.25, 0.2608], ["Si", 0.5, 0.5, 0.2608], ["Si", 0.75, 0.75, 0.2608], ["Si", 0.125, 0.375, 0.2173], ["Si", 0.375, 0.125, 0.2173], ["Si", 0.125, 0.875, 0.2173], ["Si", 0.375, 0.625, 0.2173], ["Si", 0.625, 0.375, 0.2173], ["Si", 0.875, 0.125, 0.2173], ["Si", 0.625, 0.875, 0.2173], ["Si", 0.875, 0.625, 0.2173], ["Si", 0.0, 0.25, 0.1738], ["Si", 0.25, 0.0, 0.1738], ["Si", 0.0, 0.75, 0.1738], ["Si", 0.25, 0.5, 0.1738], ["Si", 0.5, 0.25, 0.1738], ["Si", 0.75, 0.0, 0.1738], ["Si", 0.5, 0.75, 0.1738], ["Si", 0.75, 0.5, 0.1738], ["Si", 0.125, 0.125, 0.1304], ["Si", 0.375, 0.375, 0.1304], ["Si", 0.125, 0.625, 0.1304], ["Si", 0.375, 0.875, 0.1304], ["Si", 0.625, 0.125, 0.1304], ["Si", 0.875, 0.375, 0.1304], ["Si", 0.625, 0.625, 0.1304], ["Si", 0.875, 0.875, 0.1304], ["Si", 0.001, 0.0009, 0.0894], ["Si", 0.2484, 0.2509, 0.087], ["Si", 0.0002, 0.4997, 0.0853], ["Si", 0.2499, 0.7503, 0.0852], ["Si", 0.4939, 0.0068, 0.0854], ["Si", 0.745, 0.255, 0.0887], ["Si", 0.4899, 0.5108, 0.0866], ["Si", 0.7478, 0.7531, 0.0873], ["Si", 0.1252, 0.371, 0.0419], ["Si", 0.3637, 0.1273, 0.0402], ["Si", 0.1248, 0.8812, 0.0449], ["Si", 0.372, 0.6357, 0.0367], ["Si", 0.6172, 0.3806, 0.0476], ["Si", 0.8802, 0.1347, 0.0501], ["Si", 0.6288, 0.8885, 0.0445], ["Si", 0.8725, 0.6272, 0.0435], ["Si", 0.0139, 0.2229, 0.0007], ["Si", 0.2158, 0.0207, 0.996], ["Si", 0.9749, 0.7818, 0.0042], ["Si", 0.2621, 0.478, 0.997], ["Si", 0.4775, 0.2784, 0.003], ["Si", 0.7783, 0.0034, 0.005], ["Si", 0.5292, 0.7541, 0.9978], ["Si", 0.724, 0.5169, 0.0038], ["O", 0.3298, 0.7481, 0.5796], ["O", 0.5807, 0.3465, 0.7632], ["N", 0.2474, 0.4694, 0.6319], ["O", 0.4976, 0.5927, 0.7358], ["O", 0.4661, 0.4743, 0.5967], ["O", 0.0372, 0.3698, 0.6603], ["Zr", 0.8509, 0.6813, 0.6542], ["O", 0.9632, 0.5917, 0.7971], ["N", 0.5725, 0.679, 0.631], ["O", 0.7582, 0.7598, 0.9084], ["Zr", 0.7122, 0.2087, 0.6332], ["N", 0.2044, 0.8709, 0.7471], ["N", 0.8935, 0.1349, 0.7585], ["O", 0.5649, 0.5298, 0.4749], ["O", 0.0358, 0.4162, 0.7411], ["O", 0.0356, 0.7296, 0.9612], ["O", 0.2762, 0.7685, 0.4859], ["Zr", 0.3776, 0.8709, 0.9087], ["O", 0.4696, 0.5434, 0.9099], ["Zr", 0.9135, 0.992, 0.6281], ["N", 0.0633, 0.3307, 0.8286], ["N", 0.3859, 0.0504, 0.6944], ["O", 0.3784, 0.3772, 0.4555], ["O", 0.7113, 0.4382, 0.5421], ["Zr", 0.6465, 0.6133, 0.9196], ["O", 0.4744, 0.818, 0.7636], ["N", 0.5327, 0.807, 0.9462], ["Zr", 0.8576, 0.7957, 0.8487], ["O", 0.3756, 0.3795, 0.9829], ["Zr", 0.1175, 0.4991, 0.8039], ["O", 0.9368, 0.9027, 0.6913], ["Zr", 0.6336, 0.7211, 0.7513], ["O", 0.6591, 0.1527, 0.6999], ["N", 0.0927, 0.1027, 0.9776], ["Zr", 0.8423, 0.9503, 0.749], ["O", 0.2989, 0.2634, 0.887], ["O", 0.4542, 0.7807, 0.8518], ["N", 0.616, 0.3233, 0.8809], ["O", 0.7406, 0.621, 0.7027], ["O", 0.9882, 0.4924, 0.9057], ["Zr", 0.7251, 0.5869, 0.4985], ["O", 0.0792, 0.1493, 0.8821], ["O", 0.04, 0.0323, 0.4831], ["O", 0.8285, 0.5372, 0.622], ["O", 0.7967, 0.3695, 0.7199], ["O", 0.27, 0.2139, 0.6202], ["Zr", 0.3779, 0.6393, 0.6233], ["O", 0.5193, 0.1749, 0.6279], ["Zr", 0.563, 0.0023, 0.6799], ["Zr", 0.8658, 0.3404, 0.5279], ["Zr", 0.2476, 0.1276, 0.8431], ["N", 0.0018, 0.6394, 0.6947], ["O", 0.6809, 0.8749, 0.7147], ["Zr", 0.3935, 0.3877, 0.7679], ["O", 0.2951, 0.958, 0.9578], ["N", 0.9458, 0.8682, 0.7924], ["Zr", 0.1167, 0.8175, 0.6927], ["N", 0.199, 0.5112, 0.8645], ["Zr", 0.2693, 0.0667, 0.744], ["O", 0.876, 0.8913, 0.9893], ["Zr", 0.6528, 0.5279, 0.5961], ["Zr", 0.125, 0.1123, 0.5299], ["Zr", 0.6364, 0.8265, 0.5938], ["Zr", 0.7134, 0.2062, 0.7604], ["Zr", 0.9459, 0.0807, 0.9222], ["O", 0.1184, 0.0623, 0.8028], ["O", 0.3015, 0.2399, 0.7836], ["Zr", 0.153, 0.5154, 0.6895], ["O", 0.7046, 0.5755, 0.8611], ["Zr", 0.1345, 0.3362, 0.6093], ["O", 0.5398, 0.9879, 0.8799], ["Zr", 0.3686, 0.8743, 0.5262], ["Zr", 0.1011, 0.6367, 0.9113], ["Zr", 0.8863, 0.5335, 0.7428], ["Zr", 0.3614, 0.6133, 0.8567], ["Zr", 0.9456, 0.1911, 0.8263], ["O", 0.1629, 0.9385, 0.6474], ["N", 0.7331, 0.464, 0.9528], ["O", 0.7872, 0.3031, 0.8107], ["O", 0.052, 0.2916, 0.5519], ["O", 0.5407, 0.8718, 0.5455], ["O", 0.6325, 0.3859, 0.6484], ["O", 0.6195, 0.1181, 0.4521], ["O", 0.5435, 0.2522, 0.9563], ["N", 0.9023, 0.4998, 0.4891], ["O", 0.803, 0.2423, 0.4816], ["O", 0.6947, 0.8067, 0.8053], ["Zr", 0.1054, 0.3611, 0.8929], ["O", 0.6632, 0.0434, 0.7849], ["O", 0.0125, 0.0508, 0.5812], ["O", 0.8804, 0.8867, 0.4474], ["O", 0.4763, 0.9226, 0.6288], ["O", 0.713, 0.0121, 0.6269], ["O", 0.3816, 0.0317, 0.8017], ["O", 0.2786, 0.7175, 0.9079], ["O", 0.7113, 0.7546, 0.476], ["O", 0.8033, 0.255, 0.5839], ["O", 0.2248, 0.2139, 0.4883], ["O", 0.6956, 0.6723, 0.5567], ["Zr", 0.5306, 0.9309, 0.816], ["O", 0.2701, 0.0127, 0.5587], ["Zr", 0.6469, 0.4344, 0.827], ["O", 0.8556, 0.2133, 0.8857], ["Zr", 0.3175, 0.0241, 0.6287], ["N", 0.7511, 0.0749, 0.9563], ["O", 0.4365, 0.3835, 0.6984], ["O", 0.2518, 0.5118, 0.7508], ["O", 0.2412, 0.6935, 0.8063], ["N", 0.2624, 0.6845, 0.6843], ["Zr", 0.4527, 0.3567, 0.9057], ["Zr", 0.4244, 0.3348, 0.6363], ["Zr", 0.9799, 0.2451, 0.7096], ["O", 0.7141, 0.5526, 0.7743], ["O", 0.1372, 0.1629, 0.7142], ["O", 0.8893, 0.1547, 0.6612], ["O", 0.8393, 0.8214, 0.6124], ["O", 0.0384, 0.7591, 0.8637], ["N", 0.4488, 0.4642, 0.8248], ["N", 0.8511, 0.9607, 0.8801], ["Zr", 0.6211, 0.4572, 0.7092], ["O", 0.1922, 0.4993, 0.9523], ["O", 0.1094, 0.6235, 0.4556], ["Zr", 0.6837, 0.9322, 0.9168], ["O", 0.6285, 0.6359, 0.9934], ["Zr", 0.1286, 0.8656, 0.8129], ["Zr", 0.7326, 0.2815, 0.9308], ["Zr", 0.3304, 0.7054, 0.7471], ["O", 0.4318, 0.9736, 0.4766], ["O", 0.9329, 0.2652, 0.9584], ["O", 0.2432, 0.9514, 0.8646]]}, "structure_after_r2scan": {"lattice_angstrom": [[10.88, 0.0, 0.0], [0.0, 10.88, 0.0], [0.0, 0.0, 31.291]], "sites_fractional": [["Si", 0.9907, 0.9813, 0.4333], ["Si", 0.275, 0.274, 0.439], ["Si", 0.9961, 0.5273, 0.4419], ["Si", 0.2228, 0.7172, 0.4392], ["Si", 0.5132, 0.0217, 0.4328], ["Si", 0.7323, 0.2112, 0.4345], ["Si", 0.4861, 0.4723, 0.4331], ["Si", 0.7713, 0.7922, 0.4294], ["Si", 0.1165, 0.379, 0.3993], ["Si", 0.3722, 0.1325, 0.3917], ["Si", 0.1323, 0.8686, 0.3933], ["Si", 0.3718, 0.6193, 0.3943], ["Si", 0.6296, 0.3654, 0.3921], ["Si", 0.8799, 0.121, 0.3903], ["Si", 0.6198, 0.8832, 0.3885], ["Si", 0.8723, 0.6312, 0.3913], ["Si", 0.0031, 0.254, 0.3497], ["Si", 0.251, 0.9999, 0.349], ["Si", 0.0022, 0.7515, 0.3477], ["Si", 0.2446, 0.4965, 0.35], ["Si", 0.5008, 0.2492, 0.347], ["Si", 0.7512, 0.0015, 0.346], ["Si", 0.496, 0.7468, 0.3489], ["Si", 0.7497, 0.4992, 0.3488], ["Si", 0.125, 0.125, 0.3042], ["Si", 0.375, 0.375, 0.3042], ["Si", 0.125, 0.625, 0.3042], ["Si", 0.375, 0.875, 0.3042], ["Si", 0.625, 0.125, 0.3042], ["Si", 0.875, 0.375, 0.3042], ["Si", 0.625, 0.625, 0.3042], ["Si", 0.875, 0.875, 0.3042], ["Si", 0.0, 0.0, 0.2608], ["Si", 0.25, 0.25, 0.2608], ["Si", 0.0, 0.5, 0.2608], ["Si", 0.25, 0.75, 0.2608], ["Si", 0.5, 0.0, 0.2608], ["Si", 0.75, 0.25, 0.2608], ["Si", 0.5, 0.5, 0.2608], ["Si", 0.75, 0.75, 0.2608], ["Si", 0.125, 0.375, 0.2173], ["Si", 0.375, 0.125, 0.2173], ["Si", 0.125, 0.875, 0.2173], ["Si", 0.375, 0.625, 0.2173], ["Si", 0.625, 0.375, 0.2173], ["Si", 0.875, 0.125, 0.2173], ["Si", 0.625, 0.875, 0.2173], ["Si", 0.875, 0.625, 0.2173], ["Si", 0.0, 0.25, 0.1738], ["Si", 0.25, 0.0, 0.1738], ["Si", 0.0, 0.75, 0.1738], ["Si", 0.25, 0.5, 0.1738], ["Si", 0.5, 0.25, 0.1738], ["Si", 0.75, 0.0, 0.1738], ["Si", 0.5, 0.75, 0.1738], ["Si", 0.75, 0.5, 0.1738], ["Si", 0.125, 0.125, 0.1304], ["Si", 0.375, 0.375, 0.1304], ["Si", 0.125, 0.625, 0.1304], ["Si", 0.375, 0.875, 0.1304], ["Si", 0.625, 0.125, 0.1304], ["Si", 0.875, 0.375, 0.1304], ["Si", 0.625, 0.625, 0.1304], ["Si", 0.875, 0.875, 0.1304], ["Si", 0.0042, 0.9969, 0.0885], ["Si", 0.251, 0.2474, 0.0864], ["Si", 0.0026, 0.4973, 0.0846], ["Si", 0.2525, 0.7467, 0.0844], ["Si", 0.4983, 0.0014, 0.0848], ["Si", 0.7498, 0.2497, 0.0883], ["Si", 0.4935, 0.507, 0.086], ["Si", 0.7507, 0.7492, 0.086], ["Si", 0.1281, 0.3667, 0.0404], ["Si", 0.3654, 0.1193, 0.0397], ["Si", 0.1262, 0.8745, 0.0429], ["Si", 0.3755, 0.6294, 0.0349], ["Si", 0.621, 0.3743, 0.0473], ["Si", 0.8829, 0.1285, 0.0477], ["Si", 0.6308, 0.8818, 0.0414], ["Si", 0.8748, 0.622, 0.0412], ["Si", 0.0219, 0.2141, 0.999], ["Si", 0.222, 0.01, 0.994], ["Si", 0.9784, 0.7745, 0.0009], ["Si", 0.2681, 0.4694, 0.9952], ["Si", 0.4817, 0.2689, 0.004], ["Si", 0.7831, 0.9946, 0.002], ["Si", 0.5347, 0.7423, 0.9946], ["Si", 0.7275, 0.5063, 0.0018], ["O", 0.3552, 0.7389, 0.5769], ["O", 0.5856, 0.3235, 0.758], ["N", 0.2571, 0.4575, 0.6271], ["O", 0.5145, 0.581, 0.7341], ["O", 0.4785, 0.4652, 0.5929], ["O", 0.0503, 0.3481, 0.6567], ["Zr", 0.8622, 0.6775, 0.6558], ["O", 0.9767, 0.5674, 0.7923], ["N", 0.5837, 0.6634, 0.6314], ["O", 0.7615, 0.7437, 0.9022], ["Zr", 0.7082, 0.1814, 0.6265], ["N", 0.2205, 0.8541, 0.7425], ["N", 0.8967, 0.1143, 0.7553], ["O", 0.5687, 0.5288, 0.4716], ["O", 0.0485, 0.3934, 0.7361], ["O", 0.0388, 0.7211, 0.9575], ["O", 0.2777, 0.7688, 0.4839], ["Zr", 0.38, 0.8547, 0.907], ["O", 0.4718, 0.5229, 0.906], ["Zr", 0.9192, 0.9802, 0.6187], ["N", 0.0566, 0.3126, 0.8258], ["N", 0.3959, 0.0597, 0.6951], ["O", 0.3811, 0.3763, 0.4515], ["O", 0.7183, 0.436, 0.539], ["Zr", 0.6504, 0.5954, 0.9166], ["O", 0.4973, 0.8153, 0.7503], ["N", 0.538, 0.7899, 0.9417], ["Zr", 0.8644, 0.7908, 0.846], ["O", 0.3822, 0.3693, 0.9806], ["Zr", 0.1276, 0.4729, 0.7998], ["O", 0.9704, 0.8827, 0.6793], ["Zr", 0.6578, 0.6992, 0.7525], ["O", 0.6661, 0.1188, 0.6929], ["N", 0.1005, 0.0945, 0.9743], ["Zr", 0.8871, 0.9298, 0.737], ["O", 0.3, 0.2458, 0.8847], ["O", 0.4489, 0.7625, 0.8437], ["N", 0.609, 0.3004, 0.8802], ["O", 0.7557, 0.5976, 0.7024], ["O", 0.9924, 0.4802, 0.9027], ["Zr", 0.7278, 0.5836, 0.4964], ["O", 0.0797, 0.1299, 0.8785], ["O", 0.0468, 0.0288, 0.4794], ["O", 0.8401, 0.5369, 0.6208], ["O", 0.8046, 0.3444, 0.717], ["O", 0.2793, 0.2038, 0.617], ["Zr", 0.3945, 0.6265, 0.6207], ["O", 0.5161, 0.1676, 0.6155], ["Zr", 0.5569, 0.9705, 0.7032], ["Zr", 0.8723, 0.3358, 0.5257], ["Zr", 0.2484, 0.1083, 0.841], ["N", 0.0188, 0.6219, 0.691], ["O", 0.7313, 0.8395, 0.7145], ["Zr", 0.3993, 0.3644, 0.7631], ["O", 0.3008, 0.9453, 0.9551], ["N", 0.9568, 0.8426, 0.7864], ["Zr", 0.1511, 0.8053, 0.6845], ["N", 0.2027, 0.4915, 0.8605], ["Zr", 0.2675, 0.0545, 0.7417], ["O", 0.8812, 0.8846, 0.9835], ["Zr", 0.667, 0.5177, 0.5954], ["Zr", 0.1396, 0.1049, 0.5256], ["Zr", 0.6455, 0.8208, 0.5945], ["Zr", 0.7178, 0.1816, 0.7544], ["Zr", 0.9526, 0.0718, 0.9228], ["O", 0.1218, 0.0395, 0.7998], ["O", 0.2969, 0.2236, 0.7809], ["Zr", 0.1634, 0.4967, 0.6863], ["O", 0.701, 0.5477, 0.8584], ["Zr", 0.1449, 0.3227, 0.6046], ["O", 0.5448, 0.9664, 0.8768], ["Zr", 0.3802, 0.8701, 0.5241], ["Zr", 0.1061, 0.6224, 0.9097], ["Zr", 0.8977, 0.5081, 0.7397], ["Zr", 0.3658, 0.5912, 0.8539], ["Zr", 0.9424, 0.1683, 0.8251], ["O", 0.2248, 0.9189, 0.6431], ["N", 0.7353, 0.4495, 0.9507], ["O", 0.7785, 0.2672, 0.8088], ["O", 0.0607, 0.2818, 0.5471], ["O", 0.5432, 0.8948, 0.552], ["O", 0.6368, 0.3684, 0.6464], ["O", 0.6218, 0.1173, 0.4484], ["O", 0.5471, 0.234, 0.9574], ["N", 0.905, 0.4943, 0.4859], ["O", 0.8055, 0.239, 0.4795], ["O", 0.6939, 0.7917, 0.8073], ["Zr", 0.1032, 0.3441, 0.8899], ["O", 0.6274, 0.0266, 0.7705], ["O", 0.0304, 0.0407, 0.5764], ["O", 0.8819, 0.8838, 0.4447], ["O", 0.5203, 0.9155, 0.6424], ["O", 0.7382, 0.0077, 0.6052], ["O", 0.3798, 0.0118, 0.799], ["O", 0.2841, 0.7007, 0.9042], ["O", 0.7106, 0.7524, 0.4743], ["O", 0.8077, 0.2603, 0.5839], ["O", 0.2343, 0.2079, 0.4837], ["O", 0.6909, 0.6677, 0.5551], ["Zr", 0.5294, 0.9119, 0.814], ["O", 0.2878, 0.0083, 0.5546], ["Zr", 0.6463, 0.4072, 0.825], ["O", 0.8602, 0.2044, 0.8845], ["Zr", 0.3684, 0.0237, 0.6252], ["N", 0.7557, 0.0637, 0.9524], ["O", 0.4411, 0.3765, 0.6947], ["O", 0.2629, 0.4919, 0.747], ["O", 0.2468, 0.673, 0.801], ["N", 0.2832, 0.663, 0.6821], ["Zr", 0.4497, 0.3356, 0.9092], ["Zr", 0.4302, 0.3282, 0.6322], ["Zr", 0.9817, 0.2265, 0.704], ["O", 0.7261, 0.5253, 0.7728], ["O", 0.1296, 0.1279, 0.7089], ["O", 0.8916, 0.1316, 0.6575], ["O", 0.845, 0.8049, 0.6099], ["O", 0.0453, 0.7448, 0.8601], ["N", 0.454, 0.4525, 0.8173], ["N", 0.8556, 0.9538, 0.8759], ["Zr", 0.6285, 0.4412, 0.7063], ["O", 0.2005, 0.4879, 0.9494], ["O", 0.1114, 0.6221, 0.4529], ["Zr", 0.6894, 0.9161, 0.9147], ["O", 0.6338, 0.6247, 0.989], ["Zr", 0.1392, 0.8418, 0.8094], ["Zr", 0.7333, 0.2664, 0.9293], ["Zr", 0.3478, 0.6868, 0.744], ["O", 0.4441, 0.9611, 0.4732], ["O", 0.9427, 0.2534, 0.9552], ["O", 0.2491, 0.9328, 0.8619]]}, "definitions": "The barrier for holes is the channel's valence edge less the insulator's, and that for electrons is the insulator's conduction edge less the channel's. By our own rule, the glass's valence edge passes over one filled level for every 20 anions, which in oxides usually puts it 0.2 to 0.7 eV under the highest, and with nitrogen can put it further. Its conduction edge passes over up to as many empty levels that are spread over fewer than ten atoms.", "run_times": ["r²SCAN and HSE06 on the channel's crystal in our DFT code (8 atoms): 26 s on 16 vCPUs (Intel Xeon).", "melt, quench and vibrations of the glass with PET-MAD, 6 runs (101 atoms): 2,112 to 2,162 s each on 4 vCPUs (AMD EPYC).", "r²SCAN relaxation of the glass in our DFT code, 6 runs (101 atoms): 88 to 740 s each on 16 vCPUs (AMD EPYC).", "levels of the glass in our DFT code, once with HSE06 and twice with dielectric-dependent PBE0, 6 runs (101 atoms): 194 to 850 s each on 16 vCPUs (AMD EPYC, Intel Xeon).", "melt and quench of the insulator on the channel with PET-MAD, 10 runs (218 atoms): 672 to 1,365 s each on 16 vCPUs (AMD EPYC, Intel Xeon).", "r²SCAN relaxation of the stack in our DFT code, 10 runs (218 atoms): 125 to 388 s each on 16 vCPUs (AMD EPYC, Intel Xeon)."]}